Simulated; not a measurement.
{"formula": "ScMgPd4Sn2", "space_group": "R-3m", "property": "electric field gradients and quadrupole couplings", "method": {"name": "r²SCAN", "program": "our DFT code", "known_error": "In our tests on 74 crystals, 83 quadrupole couplings of various elements lay typically 10% from the measured ones, and within 25% four times in five, though small ones can be far off."}, "notes": ["The gradients are for atoms at rest. Vzz is the tensor's principal value of largest size. A coupling is the size of eQVzz/h, for the isotope's tabulated quadrupole moment Q (Stone, IAEA, INDC(NDS)-0833, 2021). A site's number counts its element's sites in the structure's order.", "Spin–orbit coupling is left out, which can move the gradients at and beside Sn. In our tests it moved some heavy elements' by next to nothing, and Bi's in Bi₂Se₃ by over half."], "caution": "Some of these results are doubtful; see the notes after them.", "structure": {"cell": {"a": 4.594, "c": 22.498}, "sites": [["Sc", "3a", 0, 0, 0], ["Mg", "3b", 0, 0, 0.5], ["Pd", "6c", 0, 0, 0.1252], ["Pd", "6c", 0, 0, 0.3754], ["Sn", "6c", 0, 0, 0.2494]], "relaxed_in": "r²SCAN", "starting_structure": "a calculated one from the Alexandria database"}, "values": {"sites": {"Sc": {"Vzz_1e21_V_per_m2": -0.03}, "Mg": {"Vzz_1e21_V_per_m2": 0.12, "asymmetry": 0.0, "isotope": "25Mg", "quadrupole_coupling_size_MHz": 0.555, "highest_NQR_line_MHz": 0.166}, "Pd1": {"Vzz_1e21_V_per_m2": 1.66, "asymmetry": 0.0, "isotope": "105Pd", "quadrupole_coupling_size_MHz": 26.6, "highest_NQR_line_MHz": 7.97}, "Pd2": {"Vzz_1e21_V_per_m2": -0.69, "asymmetry": 0.0, "isotope": "105Pd", "quadrupole_coupling_size_MHz": 11.0, "highest_NQR_line_MHz": 3.3}, "Sn": {"Vzz_1e21_V_per_m2": null}}}, "ground_state": {"method": "r²SCAN", "program": "our DFT code", "energy_above_hull_meV_per_atom": 11, "magnetic_order": "none"}, "notes_on_the_results": {"notes": ["In 10²¹ V/m², Vzz comes out as −0.1 (asymmetry 0.00) at Sn. That isn't given as a value, since it changes much with the k-points.", "At Sc, a coarser mesh of k-points changes the gradient by 52%.", "The gradient at Pd1 and Pd2 is what is left of large parts that cancel. In our repeats of gradients over 0.3 × 10²¹ V/m² that passed our other checks, our DFT code's and VASP's sizes differed by over a quarter at 3 of 36 sites of Pd and 12 of 55 of Pt.", "At Mg, Pd1 and Pd2, a coarser mesh of k-points may change the gradient by up to a quarter, or by 0.04 × 10²¹ V/m² where it is small.", "At Sc the asymmetry comes out as 0.00, with Vzz along c (towards a neighbouring Pd), and 45Sc's coupling and highest NQR line as 0.16 and 0.034 MHz. Only Vzz is given as a value, and it shows only that the gradient is near zero, since in a metal so small a one may be mostly the k-mesh's noise."]}, "run_times": {"this_property": ["Our DFT code, r²SCAN single point with electric field gradients (8 atoms, 2,916 k-points): 18 s on 16 vCPUs (AMD EPYC).", "Our DFT code, r²SCAN single point with electric field gradients (8 atoms, 1,372 k-points): 28 s on 4 vCPUs (AMD EPYC).", "Together these used 6.7 vCPU-minutes."]}}